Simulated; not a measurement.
{"formula": "BaSrSn2Se4", "space_group": "P2/m", "property": "phonon spectrum", "method": {"name": "harmonic phonons by finite displacements in r²SCAN+rVV10", "program": "Our DFT code for the forces and phonopy 4.13 for the dynamical matrices, with our own scripts for the force constants, their interpolation and the sums", "known_error": "In our tests of r²SCAN, 11 of 136 crystals with a measured structure had an imaginary mode, and in 7 crystals whose lowest mode was at 20i to 73i cm⁻¹, VASP's lay within 9 cm⁻¹ of it. Those tests had phonopy's usual interpolation, and not this one, which hasn't been tested against measurement. It's least sure for the softest sound waves, which it can make too stiff or too soft, above all in layers, chains or molecules."}, "notes": ["The force constants are from frozen waves at 8 distinct wavevectors, on a superlattice that is at least 8 Å across.", "The LO–TO splitting is from Born charges and ε∞ found by perturbation theory in our DFT code with r²SCAN.", "The optical frequencies at Γ are without the shift of the longitudinal modes.", "The zone's boundary is listed only where a wave doubles the cell.", "A negative frequency is an imaginary one.", "Wavevectors q are in the reciprocal axes of the conventional cell.", "The values leave out spin–orbit coupling.", "The remaining notes are on the crystal's structure and ground state.", "The gap in r²SCAN+rVV10 is typically 20 to 30% too narrow, by our tests."], "caution": "Some of these results are doubtful; see the notes after them.", "values": {"has_imaginary_modes": true, "most_imaginary_frequency_cm-1": -38, "most_imaginary_at": "q = (0, 1/2, 0)", "highest_frequency_cm-1": 183, "optical_frequencies_at_gamma_cm-1": [-30, -12, 34, 42, 53, 54, 83, 104, 104, 107, 113, 117, 120, 120, 123, 126, 128, 136, 139, 146, 150], "highest_longitudinal_frequency_at_gamma_cm-1": 183, "frequencies_at_zone_boundary_cm-1": {"q = (0, 1/2, 0)": [-38, -9, 53, 54, 62, 68, 69, 75, 75, 80, 86, 94, 105, 114, 116, 118, 123, 124, 124, 128, 129, 134, 139, 148], "q = (1/2, 1/2, 1/2)": [-32, -23, -23, 32, 51, 53, 56, 56, 83, 84, 103, 105, 107, 108, 116, 118, 122, 123, 123, 125, 134, 145, 145, 147], "q = (1/2, 1/2, 0)": [-20, 33, 36, 52, 68, 70, 71, 81, 83, 85, 93, 96, 98, 101, 104, 105, 122, 128, 128, 132, 135, 137, 146, 149], "q = (1/2, 0, 1/2)": [-18, 36, 36, 36, 40, 41, 56, 60, 64, 75, 90, 106, 107, 117, 119, 122, 122, 124, 126, 128, 139, 141, 151, 153], "q = (0, 1/2, 1/2)": [-13, 51, 52, 52, 63, 69, 75, 76, 85, 90, 91, 95, 96, 99, 99, 110, 114, 123, 128, 136, 142, 142, 142, 148], "q = (1/2, 0, 0)": [18, 36, 38, 47, 64, 68, 68, 76, 78, 78, 80, 88, 96, 98, 102, 110, 127, 129, 132, 134, 140, 140, 171, 177], "q = (0, 0, 1/2)": [19, 21, 39, 40, 60, 60, 70, 75, 79, 80, 83, 86, 95, 99, 103, 107, 124, 127, 131, 133, 138, 147, 169, 179]}, "dispersion_cm-1": {"(ζ, 0, 0)": {"ζ = 0": [-29, -12, 0, 0, 0, 42, 53, 54, 69, 84, 104, 107, 109, 113, 117, 120, 121, 126, 128, 136, 139, 146, 150, 182], "ζ = 1/8*": [-23, -7, 16, 16, 21, 44, 54, 58, 70, 85, 100, 103, 110, 115, 116, 118, 120, 128, 128, 132, 137, 147, 155, 182], "ζ = 1/4*": [11, 12, 29, 30, 41, 49, 58, 66, 73, 84, 93, 95, 110, 110, 112, 117, 122, 124, 130, 131, 135, 147, 162, 181], "ζ = 3/8*": [16, 30, 36, 41, 58, 60, 64, 71, 80, 80, 85, 90, 99, 105, 105, 113, 126, 126, 130, 133, 137, 144, 168, 178], "ζ = 1/2": [18, 36, 38, 47, 64, 68, 68, 76, 78, 78, 80, 88, 96, 98, 102, 110, 127, 129, 132, 134, 140, 140, 171, 177]}, "(0, ζ, 0)": {"ζ = 0": [-30, 0, 0, 0, 19, 34, 52, 54, 73, 83, 104, 104, 107, 113, 119, 120, 123, 126, 128, 136, 139, 146, 150, 181], "ζ = 1/8*": [-19, 19, 24, 35, 38, 39, 56, 64, 76, 81, 96, 103, 109, 113, 115, 120, 122, 127, 129, 132, 134, 142, 146, 179], "ζ = 1/4*": [21, 27, 35, 49, 56, 59, 69, 76, 77, 90, 91, 99, 102, 107, 114, 118, 122, 123, 125, 130, 131, 135, 138, 173], "ζ = 3/8*": [-26, 29, 43, 48, 63, 69, 71, 75, 82, 86, 92, 94, 101, 111, 114, 119, 120, 123, 123, 126, 129, 133, 135, 161], "ζ = 1/2": [-38, -9, 53, 54, 62, 68, 69, 75, 75, 80, 86, 94, 105, 114, 116, 118, 123, 124, 124, 128, 129, 134, 139, 148]}, "(0, 0, ζ)": {"ζ = 0": [-28, -12, 0, 0, 0, 34, 42, 53, 54, 83, 104, 105, 107, 116, 117, 120, 123, 126, 128, 136, 139, 146, 150, 183], "ζ = 1/8*": [-22, -6, 15, 16, 22, 37, 44, 54, 57, 84, 100, 103, 109, 116, 116, 120, 120, 128, 129, 130, 138, 147, 155, 183], "ζ = 1/4*": [11, 13, 28, 30, 43, 45, 49, 58, 63, 86, 94, 95, 110, 110, 113, 116, 118, 123, 131, 131, 137, 148, 162, 182], "ζ = 3/8*": [18, 20, 37, 37, 55, 56, 62, 65, 71, 86, 86, 92, 100, 105, 105, 109, 122, 126, 131, 133, 138, 147, 167, 180], "ζ = 1/2": [19, 21, 39, 40, 60, 60, 70, 75, 79, 80, 83, 86, 95, 99, 103, 107, 124, 127, 131, 133, 138, 147, 169, 179]}}, "density_of_states": {"bin_width_cm-1": 10, "percent_of_modes": [0, 2, 3, 4, 5, 7, 7, 6, 7, 8, 9, 9, 13, 10, 4, 2, 2, 1, 0], "percent_imaginary": 1.6}, "mean_frequency_cm-1": null, "zero_point_energy_meV_per_atom": null, "vibrational_entropy_J_per_K_mol_atoms": null, "isochoric_heat_capacity_J_per_K_mol_atoms": null}, "structure": {"cell": {"a": 7.642, "b": 4.406, "c": 7.652, "beta": 109.38}, "sites": [["Ba", "1a", 0, 0, 0], ["Sr", "1e", 0.5, 0.5, 0], ["Sn", "1f", 0, 0.5, 0.5], ["Sn", "1g", 0.5, 0, 0.5], ["Se", "2m", 0.2537, 0, 0.74], ["Se", "2n", 0.2622, 0.5, 0.2644]], "relaxed_in": "r²SCAN+rVV10", "starting_structure": "a calculated one from the Alexandria database"}, "ground_state": {"method": "r²SCAN+rVV10", "program": "our DFT code", "energy_above_hull_meV_per_atom": 104, "magnetic_order": "none"}, "notes_on_the_results": {"notes": ["For the interpolation, each force constant, apart from the dipoles' part, which is summed by Ewald's method, is shared among its pair's periodic images, with weights that fall as the seventh power of their distance, and the shares are then adjusted to meet Born and Huang's conditions of rotational invariance and zero stress. That leaves the modes at the superlattice's own wavevectors as they were calculated.", "There are imaginary modes at 6 of the 8 wavevectors that were calculated. The lowest calculated mode is 38i cm⁻¹ at q = (0, 1/2, 0). It has 68% of its kinetic energy on Sn and 28% on Se. Sn moves furthest. So the crystal would distort at 0 K, unless zero-point motion prevents it. Heat can make such a structure stable, which harmonic phonons can't show.", "The sums over the modes don't count as values, since they need every mode to be real. With every imaginary mode, which is 1.6% of all, taken as a real one of the same size, the sums over the zone give a mean frequency of 94 cm⁻¹, a zero-point energy of 17.5 meV per atom, and at 298 K an entropy of 48.2 and a heat capacity of 24.5 J/(K·mol of atoms).", "The dispersion's lines are in the reciprocal axes of the conventional cell, and run from Γ up to the wave that doubles the primitive cell. A point with * is interpolated, which is least sure for the lowest branches, and can make a real mode imaginary, or an imaginary one real. At ζ = 0 the longitudinal modes have their shift for that direction. On a superlattice under 10 Å across, a low mode with * can be off by half or more, as one was in our test of HfVGe."]}, "run_times": {"this_property": ["Our DFT code, r²SCAN+rVV10 single point, 25 runs (8 atoms, 96 k-points): 31 to 62 s each on 4 vCPUs (Intel Xeon), summing to 20 min.", "Our DFT code, r²SCAN+rVV10 single point, 53 runs (16 atoms, 48 k-points): 8 to 60 s each on 16 vCPUs, summing to 17 min.", "Our DFT code, r²SCAN DFPT permittivity and Born charges with their ground state (8 atoms, 96 k-points, further k-points of its own for the field's response): 42 s on 16 vCPUs (Intel Xeon).", "phonopy, phonon spectrum and thermal properties from given force constants (8 atoms): 2 s on 4 vCPUs (Intel Xeon).", "phonopy, phonon spectrum and thermal properties from given force constants (8 atoms): 6 s on 1 vCPU (Intel Xeon).", "phonopy, phonon density of states from given force constants (8 atoms): 2 s on 1 vCPU (Intel Xeon).", "phonopy, phonon dispersion from given force constants (8 atoms): 1 s on 1 vCPU (Intel Xeon).", "Together these used 6.2 vCPU-hours."]}}